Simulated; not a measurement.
{"formula": "Hf2ZrCo", "space_group": "P4/mmm", "property": "orbital make-up of the electronic states", "method": {"name": "r²SCAN, with Löwdin's projections of the states", "program": "our DFT code", "known_error": "In our tests on 61 crystals, our DFT code and VASP agreed within 0.05 eV on a centre and 1 point on a share nine times in ten, but another choice of orbitals often changes a share by 10 to 60% of itself, and typically moves a centre by 0.1 eV, or by 0.3 for an early metal's d and 0.7 for a metal's p."}, "notes": ["Our DFT code projects the states on free atoms' orbitals, made orthogonal by Löwdin's method, and our own script averages over energy, so counts and shares are approximate.", "A shell's centre is the mean energy of the middle 80% of its filled states, over all its element's atoms, and its marks are the means around their 10% and 90% points. Its count includes its share of the bonds, so a formally empty shell has one too.", "Energies are from the Fermi level, and states are counted down to −12 eV, or −17 for Hf 5d and Zr 4d. A shell may have gaps between its marks, so its centre is a mean and needn't be a level. Weight in a distant band can pull a mark far out, and the centre too.", "Densities of states are of both spins, and are converged to about 5%, except beside narrow peaks and in dips. Those at the Fermi level are averaged over about 0.1 eV, so beside a steep edge they take in its tail.", "The rest of the states lies in shells that aren't named, such as most elements' outer s, or in no orbital, as between the atoms. Most metals' empty p shells aren't projected on, so their neighbours' counts and shares take in part of that weight.", "These states are calculated without spin–orbit coupling, which would split Hf 5d.", "The remaining notes are on the crystal's structure and ground state.", "r²SCAN puts the magnetic metals Cr, Fe and Co too low in energy beside many of their compounds, so one that has been made can seem unstable, most of all where that element is among its competing phases.", "r²SCAN can give a metal moments that are too large, or that the real one lacks, and can choose the wrong order."], "values": {"filled_shells": {"Hf 5d": {"electrons_per_atom": 3.1, "centre_eV": -1.89, "lower_mark_eV": -3.9, "upper_mark_eV": -0.3}, "Zr 4d": {"electrons_per_atom": 3.2, "centre_eV": -1.28, "lower_mark_eV": -3.0, "upper_mark_eV": -0.3}, "Co 3d": {"electrons_per_atom": 7.8, "centre_eV": -2.41, "lower_mark_eV": -3.7, "upper_mark_eV": -1.2}}, "states_at_the_fermi_level_per_eV_per_atom": 0.83, "mean_states_per_eV_per_atom_in_ranges_from_the_fermi_level": {"−1.5 to 0 eV": 1.05, "−0.3 to 0 eV": 1.0, "0 to 0.3 eV": 0.64, "0 to 1.5 eV": 0.82}, "shares_at_the_fermi_level_percent": {"Hf 5d": 45, "Zr 4d": 28, "Co 3d": 9, "the rest": 18}, "states_at_the_fermi_level_per_eV_per_atom_of_its_element": {"Hf 5d": 0.74, "Zr 4d": 0.94, "Co 3d": 0.29}}, "structure": {"cell": {"a": 3.189, "c": 7.558}, "sites": [["Hf", "2g", 0, 0, 0.2904], ["Zr", "1c", 0.5, 0.5, 0], ["Co", "1d", 0.5, 0.5, 0.5]], "relaxed_in": "r²SCAN", "starting_structure": "a calculated one from the Alexandria database"}, "ground_state": {"method": "r²SCAN", "program": "our DFT code", "energy_above_hull_meV_per_atom": 54, "magnetic_order": "ferromagnetic"}, "notes_on_the_results": {"notes": ["Within 1.5 eV of the Fermi level the density of states, per eV and atom and averaged over about 0.1 eV, is highest (1.33) at −1.30 eV. Within 1.5 eV of the Fermi level it is lowest (0.54) at +0.25 eV."]}, "run_times": {"this_property": ["Our DFT code, r²SCAN single point with density of states (4 atoms, 605 k-points, 3,969-point k-mesh for the density of states, spin-polarised): 2.4 min on 4 vCPUs (Intel Xeon).", "Our DFT code, r²SCAN single point with density of states (4 atoms, 2,023 k-points, 3,969-point k-mesh for the density of states, spin-polarised): 55 s on 16 vCPUs (Intel Xeon).", "Together these used 24 vCPU-minutes."]}}